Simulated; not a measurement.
{"formula": "LaCu2GaSn", "space_group": "P4/nmm", "property": "relaxed structure and formation energy", "method": {"name": "r²SCAN", "program": "dft", "known_error": "On alloys and other crystals with few anions or none in our tests, it missed measured formation enthalpies by 0.05 eV per atom and volumes by 1.5% on average. Its competing phases and elements may have used any of our builds. Put on one zero, their energies agreed within 0.13 meV per atom in nine of ten, but about one magnetic run in fifty ended in another state."}, "notes": ["A learned potential took the relaxation's first steps, and DFT finished it. No distortion of lower symmetry was looked for, except any that an order of spins or orbitals brings, so the crystal may be unstable against one.", "The values with spin–orbit coupling rest on a further run, with no atom moved. All the others leave it out.", "The hull is built from a list of measured and predicted phases of these elements, in the same method. Most of those were relaxed by a learned potential and then loosely by DFT, which in a few left the potential's cell as it was.", "In our tests the cohesive energies of 22 transition metals missed by 0.4 eV per atom on average, and a compound carries its elements' errors in proportion.", "The states at the Fermi level are averaged over about 0.1 eV.", "A label such as Cu1 counts that element's sites, in the structure's order.", "The formation energy is relative to double hcp La, fcc Cu, α-Ga and grey Sn.", "Our list of phases has no other structure of this formula, so none was compared.", "r²SCAN puts grey tin, the reference for Sn, about 0.1 eV per atom too far below white tin, the metal (against the real difference in Mehl et al., arXiv:2010.07168). So a metal's formation energy can be about 0.1 eV too high for each Sn atom, as our fit to measured intermetallics also finds, with a wide scatter. That changes its energy above the hull only where elemental Sn is a competing phase."], "structure": {"origin_choice": 2, "cell": {"a": 4.386, "c": 10.32}, "sites": [["La", "2c", 0.25, 0.25, 0.2575], ["Cu", "2a", 0.75, 0.25, 0], ["Cu", "2c", 0.25, 0.25, 0.614], ["Ga", "2b", 0.75, 0.25, 0.5], ["Sn", "2c", 0.25, 0.25, 0.8638]], "relaxed_in": "r²SCAN", "before_relaxation": {"source": "a calculated one from the Open Quantum Materials Database", "space_group": "P4/nmm", "origin_choice": 2, "cell": {"a": 4.406, "c": 10.351}, "sites": [["La", "2c", 0.25, 0.25, 0.2572], ["Cu", "2a", 0.75, 0.25, 0], ["Cu", "2c", 0.25, 0.25, 0.6143], ["Ga", "2b", 0.75, 0.25, 0.5], ["Sn", "2c", 0.25, 0.25, 0.8628]]}}, "values": {"formation_energy_eV_per_atom": -0.509, "energy_above_hull_meV_per_atom": 0, "cohesive_energy_eV_per_atom": 4.07, "band_gap_eV": 0.0, "states_at_fermi_level_per_eV_per_atom": 0.39, "unenhanced_sommerfeld_coefficient_mJ_per_K2_per_mol_of_atoms": 0.93, "density_g_per_cm3": 7.6, "volume_Å3_per_atom": 19.86, "magnetic_order": "none", "formation_energy_with_spin_orbit_eV_per_atom": -0.51, "band_gap_with_spin_orbit_eV": 0.0, "states_at_fermi_level_with_spin_orbit_per_eV_per_atom": 0.39, "dimensions_of_bonding": 3, "is_polar": false, "nearest_neighbours_Å": {"Cu–Ga": 2.49, "Cu–Sn": 2.58, "La–Ga": 3.33}, "neighbours": {"La": "4 Ga at 3.33 Å, 4 Sn at 3.34 Å and 8 Cu (4 at 3.37 and 4 at 3.45 Å)", "Cu1": "4 Sn at 2.60 Å, 4 Cu at 3.10 Å and 4 La at 3.45 Å", "Cu2": "4 Ga at 2.49 Å, 1 Sn at 2.58 Å and 4 La at 3.37 Å", "Ga": "4 Cu at 2.49 Å, 4 Ga at 3.10 Å and 4 La at 3.33 Å", "Sn": "5 Cu (1 at 2.58 and 4 at 2.60 Å) and 4 La at 3.34 Å"}, "lowest_mixture_of_other_formulas": [{"formula": "LaCu2Sn2", "space_group": "P4/nmm", "share_of_atoms": 0.304, "formation_energy_eV_per_atom": -0.501, "structure_is_from": "the Materials Project"}, {"formula": "LaCu9Ga4", "space_group": "I4/mcm", "share_of_atoms": 0.243, "formation_energy_eV_per_atom": -0.272, "structure_is_by_analogy": true}, {"formula": "LaCuSn", "space_group": "P6_3/mmc", "share_of_atoms": 0.235, "formation_energy_eV_per_atom": -0.668, "structure_is_from": "the Materials Project"}, {"formula": "LaCuGa3", "space_group": "I4mm", "share_of_atoms": 0.217, "formation_energy_eV_per_atom": -0.608}], "energy_above_that_mixture_meV_per_atom": -2}, "notes_on_the_results": {"notes": ["No lower state came from starting with parallel or opposed spins."]}, "run_times": {"relaxation_and_ground_state": ["The learned potential PET-MAD, first guess at the structure, which DFT may not use (10 atoms): 10 s on 4 vCPUs (AMD EPYC).", "r²SCAN single point, 8 runs (10 atoms): from 10 s (192 k-points, light settings) to 28 s (192 k-points, spin-polarised, light settings) on 4 vCPUs (AMD EPYC), summing to 2.4 min.", "r²SCAN single point, 4 runs (20 atoms, spin-polarised, light settings): from 15 s (98 k-points) to 27 s (96 k-points) on 16 vCPUs (AMD EPYC), summing to 75 s.", "r²SCAN relaxation (10 atoms, 196 k-points, 5 steps): 22 s on 4 vCPUs (AMD EPYC).", "r²SCAN single point with band energies (10 atoms, 256 k-points, bands at 115 k-points): 10 s on 16 vCPUs (AMD EPYC).", "r²SCAN single point with density of states (10 atoms, 147 k-points, 1,176-point k-mesh for the density of states): 10 s on 16 vCPUs (AMD EPYC).", "r²SCAN+SOC single point with density of states (10 atoms, 147 k-points, 1,176-point k-mesh for the density of states): 30 s on 16 vCPUs (AMD EPYC).", "Together these used 45 vCPU-minutes."]}}